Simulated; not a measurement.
{"material": "amorphous SiO₂/largely crystalline HfO₂ with an oxide layer of 75% Th and 25% Al", "family": "dipole layers between amorphous silica and largely crystalline hafnia", "design": {"dopant": "Th", "codopant": "Al", "share": 25}, "added_cations_1e14_per_cm2": {"Al": 1.81, "Th": 5.44}, "method": "Learned potentials made this structure. NEP89 quenched the two films, and PET-MAD relaxed them, and then, with every mass set to 25 u, melted the middle of the stack at 5000 K, held it at 3200 K for 4.5 ps, cooled it to 1400 K in 9 ps and then to 100 K, and relaxed it. r²SCAN at 500 eV (PAW, Γ point, dipole correction) then relaxed it for up to 12 steps, towards 0.12 eV/Å. Atoms tagged 0 stayed where the potentials put them, and those tagged 2 moved as one body. The undoped stacks' and crystalline oxides' values were calculated beforehand in the DFT code, with the same PAW files. A threshold shift is the vacuum step of a blank, which is the same stack with a layer of HfO₂, less this stack's.", "check_against_measurements": "This method missed its check: for six elements, differences between mean shifts were 0.32 V off, where 0.25 was allowed and predicting no change gives 0.44. That supports a large change's direction, and not its size. The other quantities are unchecked. Measured with Al alone, in other stacks: +40 mV for each 10¹⁴/cm² (Suarez-Segovia et al., IEEE Electron Device Letters), and +0.12 V for 0.56 nm of its oxide (Zheng et al., IEEE Transactions on Electron Devices, 2022). No measured shift was compared for Th.", "limits": "There is no silicon channel, gate metal or fixed charge, and the layer was put at the interface by hand. The potentials have no explicit long-range electrostatics. PET-MAD's energies favour large dipoles more than r²SCAN's do, so it probably exaggerates differences between layers. The slab's free faces can set its gap. The melt's height is fixed by an assumed volume for each oxide, which the added thickness mostly repeats.", "note": "This is one small glass. Its step scatters from glass to glass by 0.6 to 1.2 V, depending on the layer, so only the mean of many is a prediction. A state's shares are as the DFT code divides it among the atoms, and another division would give other shares.", "zero_of_the_shifts": "The blank only adds HfO₂ to HfO₂, which should shift nothing, yet its vacuum step lies 0.26 ± 0.05 V from that of the stack with no layer, for an unknown cause. So the zero of these shifts is unsure by about that much, and those from the blank were mostly more negative than the measured ones. This layer's mean shift is negative from the blank and positive from the stack with no layer, so the calculation doesn't show which way it moves a threshold.", "threshold_shift_of_all_cells_V": {"mean": -0.252, "standard_error": 0.064, "cells": 127, "mean_from_the_stack_with_no_layer": 0.019}, "r2SCAN": {"vacuum_step_hafnia_less_silica_eV": -1.858, "slab_gap_eV": 4.263, "highest_filled_state_shares": {"O": 0.9, "Si": 0.02, "Hf": 0.01, "Th": 0.07, "Al": 0.01}, "lowest_empty_state_shares": {"O": 0.41, "Si": 0.0, "Hf": 0.4, "Th": 0.18, "Al": 0.0}, "threshold_shift_V": 0.213, "largest_force_left_eV_per_angstrom": 0.096, "dopants": {"Al": {"effective_coordination_number": 3.98, "oxygen_bond_angstrom": 1.744, "share_of_its_oxygens_on_Si": 0.38, "share_of_its_oxygens_on_Hf": 0.5}, "Th": {"effective_coordination_number": 5.25, "oxygen_bond_angstrom": 2.303, "share_of_its_oxygens_on_Si": 0.48, "share_of_its_oxygens_on_Hf": 0.45}}, "Si_O_Si_bridges": 40, "oxygens_on_one_Si": 16, "O_O_bonds": 0}, "structure_from_the_learned_potentials": {"cell_angstrom": [10.5, 10.5, 30.0], "elements": "O O O O O O Si Si Si O O O Si O Si Si Si Si O O O O O Si O O O Si O O Si O O O Si O O O Si O O Si O O O O O Si Si O Si O O O O O Si O O Si O Si O Si Si Si O O Si O O O O Hf Hf O Hf Hf O O Hf O O O Hf O O O O O O O Hf O Hf O O O O O Hf Hf O O O Hf Hf Hf O Hf O Hf O O O Hf O Hf O O O O O Hf O O O O O Hf O O Hf O Hf O O O Hf O O Hf Hf O Th Th O O O Al Th O O O O Th O Th O O O Th Al O O O O", "tags": "11001100000011010001100001110101101101101100000100001011100001010101011112222112122221212122212121222122211211112112121221211112221211111111221211111111111111111111111", "positions_angstrom": [[10.479, 5.191, 12.773], [3.71, 5.386, 10.899], [2.245, 6.961, 6.191], [9.739, 0.756, 5.404], [0.318, 1.702, 11.291], [6.57, 9.828, 10.546], [4.377, 3.445, 6.972], [8.325, 4.834, 6.753], [2.793, 5.748, 7.119], [3.972, 4.904, 6.34], [1.731, 2.239, 9.043], [9.006, 8.667, 5.732], [5.827, 1.72, 13.62], [4.279, 10.131, 18.654], [6.05, 4.673, 8.981], [7.432, 0.115, 11.657], [5.438, 9.182, 6.809], [8.047, 7.608, 6.529], [8.058, 1.578, 7.175], [2.715, 2.679, 11.43], [4.002, 7.92, 10.624], [2.16, 9.079, 7.942], [0.265, 2.458, 6.981], [9.608, 6.411, 8.764], [4.755, 3.789, 8.533], [6.722, 3.87, 10.207], [6.082, 1.579, 15.19], [3.075, 2.763, 12.988], [3.973, 8.956, 6.133], [7.756, 1.562, 11.021], [6.451, 1.424, 7.053], [8.622, 9.783, 12.212], [5.066, 6.427, 13.034], [10.213, 9.863, 7.612], [9.933, 4.799, 11.281], [0.65, 4.13, 10.477], [1.187, 9.284, 5.534], [5.691, 6.164, 9.465], [5.151, 6.957, 14.598], [9.506, 5.06, 7.865], [9.424, 6.025, 10.342], [9.904, 0.827, 15.741], [5.422, 9.258, 8.452], [1.712, 4.614, 7.591], [3.032, 2.526, 6.859], [6.487, 8.022, 6.402], [5.645, 2.652, 6.341], [4.151, 6.55, 9.821], [9.346, 2.083, 6.315], [3.34, 6.514, 8.432], [2.411, 8.58, 6.406], [6.914, 4.845, 7.6], [4.244, 0.254, 10.469], [8.411, 7.38, 8.138], [0.605, 9.439, 10.076], [4.606, 5.858, 15.722], [1.349, 2.652, 10.552], [0.404, 7.352, 8.535], [8.251, 6.157, 5.816], [1.647, 2.975, 7.613], [6.047, 0.08, 6.249], [3.742, 5.627, 12.494], [5.942, 1.275, 8.586], [7.384, 3.076, 11.428], [10.173, 9.781, 5.991], [5.471, 10.491, 9.476], [8.738, 3.546, 5.831], [6.485, 2.956, 12.792], [0.667, 8.96, 8.555], [4.222, 1.659, 13.356], [3.744, 4.214, 13.285], [1.688, 7.807, 17.282], [5.494, 4.751, 20.985], [2.085, 4.531, 23.063], [9.082, 4.525, 23.069], [0.334, 0.39, 22.772], [0.339, 7.115, 24.164], [7.538, 6.466, 20.715], [5.578, 10.269, 20.964], [7.337, 5.64, 22.784], [0.404, 6.248, 17.085], [7.337, 0.391, 22.778], [5.588, 5.971, 24.596], [0.318, 3.111, 22.58], [3.835, 1.862, 24.164], [2.077, 1.841, 21.233], [2.084, 0.722, 24.581], [0.84, 6.477, 15.056], [5.582, 3.159, 24.549], [9.351, 5.027, 16.283], [2.094, 8.415, 24.528], [3.853, 8.364, 22.576], [0.33, 1.863, 24.163], [9.267, 1.979, 14.779], [3.844, 7.117, 24.164], [7.205, 5.509, 18.965], [9.089, 8.412, 24.541], [2.531, 6.579, 12.935], [2.09, 5.975, 24.587], [2.077, 3.161, 24.53], [5.589, 9.776, 23.06], [0.558, 0.827, 20.384], [9.085, 0.717, 24.589], [3.838, 0.391, 22.77], [5.594, 8.413, 24.539], [7.306, 0.924, 20.578], [5.613, 8.727, 19.343], [5.588, 4.526, 23.072], [6.348, 8.041, 17.657], [3.615, 0.927, 20.527], [2.178, 4.945, 20.938], [6.022, 3.853, 19.284], [5.58, 0.716, 24.587], [9.248, 7.596, 17.252], [3.514, 2.362, 16.791], [7.333, 1.863, 24.171], [0.238, 9.668, 18.945], [9.084, 9.776, 23.062], [0.55, 1.81, 16.503], [9.092, 5.969, 24.593], [3.843, 3.112, 22.583], [4.102, 5.003, 18.752], [3.841, 5.639, 22.779], [2.316, 9.228, 18.615], [4.89, 2.108, 19.446], [10.428, 2.534, 19.651], [2.494, 9.893, 13.078], [9.076, 3.16, 24.547], [7.331, 3.11, 22.586], [2.087, 9.78, 23.056], [0.306, 5.572, 18.912], [0.335, 5.637, 22.778], [3.854, 6.059, 20.487], [2.24, 9.816, 20.754], [0.296, 4.307, 20.352], [9.011, 4.986, 21.008], [7.049, 10.398, 18.821], [3.586, 7.75, 19.381], [3.754, 4.431, 16.876], [5.644, 7.196, 20.691], [0.333, 8.362, 22.579], [7.341, 7.116, 24.171], [8.887, 9.261, 18.321], [7.343, 8.361, 22.581], [7.38, 6.26, 16.782], [0.142, 3.71, 14.936], [0.418, 8.197, 13.134], [8.034, 8.119, 19.83], [8.738, 3.846, 11.776], [2.107, 1.353, 17.151], [1.928, 8.725, 15.031], [1.786, 2.64, 13.936], [7.48, 2.569, 19.565], [4.274, 8.334, 14.576], [2.516, 10.198, 16.683], [0.294, 10.17, 12.128], [2.116, 0.964, 18.873], [5.561, 1.277, 17.276], [0.212, 10.229, 14.87], [6.322, 0.319, 12.894], [6.718, 7.114, 14.899], [4.356, 9.342, 12.193], [0.843, 6.575, 13.304], [9.08, 0.141, 20.858], [1.782, 4.598, 16.627], [8.909, 0.137, 16.818], [5.797, 3.602, 17.252]]}, "structure_after_r2SCAN": {"cell_angstrom": [10.5, 10.5, 30.0], "elements": "O O O O O O Si Si Si O O O Si O Si Si Si Si O O O O O Si O O O Si O O Si O O O Si O O O Si O O Si O O O O O Si Si O Si O O O O O Si O O Si O Si O Si Si Si O O Si O O O O Hf Hf O Hf Hf O O Hf O O O Hf O O O O O O O Hf O Hf O O O O O Hf Hf O O O Hf Hf Hf O Hf O Hf O O O Hf O Hf O O O O O Hf O O O O O Hf O O Hf O Hf O O O Hf O O Hf Hf O Th Th O O O Al Th O O O O Th O Th O O O Th Al O O O O", "tags": "11001100000011010001100001110101101101101100000100001011100001010101011112222112122221212122212121222122211211112112121221211112221211111111221211111111111111111111111", "positions_angstrom": [[10.533, 5.456, 12.786], [3.727, 5.51, 10.92], [2.245, 6.961, 6.191], [9.739, 0.756, 5.404], [0.293, 1.786, 11.246], [6.5, 9.946, 10.588], [4.377, 3.445, 6.972], [8.325, 4.834, 6.753], [2.793, 5.748, 7.119], [3.972, 4.904, 6.34], [1.731, 2.239, 9.043], [9.006, 8.667, 5.732], [5.729, 1.948, 13.636], [4.423, 10.643, 18.677], [6.05, 4.673, 8.981], [7.296, 0.251, 11.736], [5.438, 9.182, 6.809], [8.047, 7.608, 6.529], [8.058, 1.578, 7.175], [2.694, 2.824, 11.452], [4.085, 8.01, 10.528], [2.16, 9.079, 7.942], [0.265, 2.458, 6.981], [9.608, 6.411, 8.764], [4.755, 3.789, 8.533], [6.776, 3.923, 10.205], [6.106, 1.806, 15.184], [2.939, 3.033, 13.027], [3.973, 8.956, 6.133], [7.762, 1.676, 11.137], [6.451, 1.424, 7.053], [8.452, 9.918, 12.372], [4.982, 6.662, 13.074], [10.213, 9.863, 7.612], [9.965, 4.929, 11.334], [0.653, 4.222, 10.512], [1.187, 9.284, 5.534], [5.709, 6.174, 9.441], [5.095, 7.269, 14.609], [9.506, 5.06, 7.865], [9.415, 6.098, 10.352], [9.936, 1.266, 15.812], [5.422, 9.258, 8.452], [1.712, 4.614, 7.591], [3.032, 2.526, 6.859], [6.487, 8.022, 6.402], [5.645, 2.652, 6.341], [4.189, 6.607, 9.786], [9.346, 2.083, 6.315], [3.34, 6.514, 8.432], [2.411, 8.58, 6.406], [6.914, 4.845, 7.6], [4.15, 0.312, 10.375], [8.411, 7.38, 8.138], [0.572, 9.433, 10.086], [4.584, 6.208, 15.757], [1.349, 2.734, 10.54], [0.404, 7.352, 8.535], [8.251, 6.157, 5.816], [1.647, 2.975, 7.613], [6.047, 0.08, 6.249], [3.649, 5.914, 12.473], [5.942, 1.275, 8.586], [7.413, 3.211, 11.484], [10.173, 9.781, 5.991], [5.424, 10.511, 9.454], [8.738, 3.546, 5.831], [6.443, 3.154, 12.805], [0.667, 8.96, 8.555], [4.123, 2.025, 13.5], [3.444, 4.562, 13.342], [1.764, 8.248, 17.332], [5.716, 5.328, 21.028], [2.252, 5.186, 23.129], [9.249, 5.18, 23.135], [0.5, 1.044, 22.838], [0.505, 7.769, 24.23], [7.648, 6.931, 20.73], [5.723, 10.829, 21.023], [7.503, 6.295, 22.85], [0.535, 6.654, 17.146], [7.503, 1.046, 22.844], [5.754, 6.626, 24.662], [0.484, 3.766, 22.646], [4.001, 2.516, 24.23], [2.23, 2.433, 21.223], [2.25, 1.376, 24.647], [1.04, 6.714, 15.082], [5.749, 3.814, 24.615], [9.419, 5.523, 16.352], [2.26, 9.069, 24.594], [4.019, 9.018, 22.642], [0.496, 2.518, 24.229], [9.251, 2.452, 14.945], [4.01, 7.771, 24.23], [7.337, 6.011, 18.961], [9.256, 9.066, 24.607], [2.483, 7.009, 12.715], [2.256, 6.629, 24.653], [2.244, 3.816, 24.596], [5.756, 10.431, 23.126], [0.716, 1.345, 20.414], [9.252, 1.371, 24.655], [4.005, 1.046, 22.836], [5.76, 9.068, 24.605], [7.467, 1.455, 20.622], [5.761, 9.261, 19.405], [5.755, 5.18, 23.138], [6.521, 8.56, 17.73], [3.754, 1.459, 20.55], [2.329, 5.534, 21.01], [6.156, 4.364, 19.312], [5.747, 1.371, 24.653], [9.397, 8.062, 17.295], [3.64, 2.77, 16.819], [7.499, 2.517, 24.237], [0.374, 10.144, 19.0], [9.251, 10.43, 23.128], [0.625, 2.205, 16.557], [9.258, 6.624, 24.659], [4.009, 3.767, 22.649], [4.234, 5.473, 18.821], [4.007, 6.293, 22.845], [2.433, 9.707, 18.637], [5.038, 2.631, 19.501], [10.549, 3.041, 19.708], [2.351, 10.136, 13.023], [9.243, 3.814, 24.613], [7.497, 3.764, 22.652], [2.254, 10.435, 23.122], [0.472, 6.009, 18.966], [0.502, 6.292, 22.844], [4.014, 6.584, 20.518], [2.386, 10.381, 20.815], [0.465, 4.787, 20.445], [9.19, 5.546, 21.064], [7.206, 10.89, 18.911], [3.719, 8.259, 19.416], [3.831, 4.822, 16.972], [5.778, 7.756, 20.758], [0.499, 9.017, 22.644], [7.508, 7.771, 24.237], [9.028, 9.706, 18.395], [7.509, 9.015, 22.647], [7.51, 6.781, 16.775], [0.196, 4.117, 15.032], [0.277, 8.456, 13.345], [8.182, 8.598, 19.902], [8.766, 3.987, 11.86], [2.21, 1.79, 17.16], [1.885, 9.154, 15.075], [1.629, 2.849, 13.926], [7.618, 3.091, 19.613], [4.18, 8.62, 14.555], [2.574, 10.622, 16.711], [0.135, 10.278, 12.087], [2.244, 1.45, 18.888], [5.731, 1.735, 17.322], [0.178, 10.655, 14.903], [6.094, 0.527, 12.866], [6.652, 7.519, 14.895], [4.185, 9.443, 12.116], [0.866, 6.874, 13.335], [9.242, 0.68, 20.932], [1.858, 4.947, 16.767], [8.956, 0.583, 16.907], [5.911, 4.055, 17.292]]}, "run_times": ["melt and quench of 2 cells with the learned potential PET-MAD, 64 runs (167 atoms): 3,600 to 5,682 s each on 4 vCPUs (AMD EPYC).", "r²SCAN relaxation, 127 runs (167 atoms): 162 to 1,112 s each on 16 vCPUs (AMD EPYC, Intel Xeon).", "HSE06 single point, 4 runs (167 atoms): 688 to 862 s each on 16 vCPUs (AMD EPYC, Intel Xeon)."]}